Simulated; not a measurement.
{"formula": "Sc4Bi2N", "space_group": "I4/mmm", "property": "Bader charges", "method": {"name": "r²SCAN, with Bader's analysis of the density", "program": "our DFT code", "known_error": "In our tests on over 100 crystals, our DFT code's and VASP's mean charges of an element differed by 0.01 e in the median, and by about 0.3 e at most, in perchlorates, where our DFT code's match a calculation with all the electrons."}, "notes": ["A Bader charge is not an oxidation state: in a salt it's usually smaller, and in an alloy it also counts how the atoms share the space.", "Our own script averages the atoms' charges, and gives any maximum of the density on a bond between two like atoms of a non-metal or metalloid to those atoms.", "Electrons between the atoms, as in an electride, count as an atom's unless the density has a maximum there.", "The values leave out spin–orbit coupling."], "caution": "The crystal's structure or ground state is in some doubt; see the notes after the results.", "structure": {"cell": {"a": 4.415, "c": 15.186}, "sites": [["Sc", "4c", 0, 0.5, 0], ["Sc", "4e", 0, 0, 0.1503], ["Bi", "4e", 0, 0, 0.3519], ["N", "2a", 0, 0, 0]], "relaxed_in": "r²SCAN", "starting_structure": "a calculated one from the Alexandria database"}, "values": {"mean_charges_e": {"Sc": 1.45, "Bi": -1.87, "N": -2.05}, "mean_basin_volumes_Å3": {"Sc": 12.4, "Bi": 42.0, "N": 14.5}}, "ground_state": {"method": "r²SCAN", "program": "our DFT code", "energy_above_hull_meV_per_atom": 55, "magnetic_order": "ferromagnetic"}, "notes_on_the_results": {"notes": ["The remaining notes are on the crystal's structure and ground state.", "DFT often gives a metal weak moments that the real one lacks, so this one's may not be real."]}, "run_times": {"this_property": ["Our DFT code, r²SCAN single point with Bader charges (7 atoms, 576 k-points, spin-polarised): 38 s on 4 vCPUs (AMD EPYC)."]}}